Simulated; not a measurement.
{"formula": "Y3BiO7", "space_group": "Cmcm", "property": "phonon spectrum", "method": {"name": "harmonic phonons by finite displacements in r²SCAN", "program": "The DFT code for the forces and phonopy 4.13 for the interpolation, with our own scripts for the force constants and sums", "known_error": "In our tests of r²SCAN on insulators without moments, the highest optical frequency at Γ, without any longitudinal shift, was typically 1.3% from the measured one (91 crystals) and the entropy at 298 K 1.2% (62), with nine in ten within about 6 and 4%, but one soft polar mode was 30% too low."}, "notes": ["The force constants are from frozen waves at 6 distinct wavevectors, on a superlattice that is at least 13 Å across.", "The LO–TO splitting is from Born charges and ε∞ found by perturbation theory with r²SCAN.", "The sums over the modes are given whether or not the crystal survives to each temperature, and leave out anharmonicity and thermal expansion.", "An instability between the calculated wavevectors could be missed, as could a weak one to a uniform strain.", "The Debye temperature is that of a Debye spectrum with the same mean frequency, and can lie far from the usual one, which rests on the sound waves.", "The dispersion's lines are in the reciprocal axes of the conventional cell, and run from Γ up to the wave that doubles the primitive cell. A point with * is interpolated, which is least sure for the lowest branches, and can make a real mode imaginary. At ζ = 0 the longitudinal modes have their shift for that direction.", "Wavevectors q are in the reciprocal axes of the conventional cell. After ≡ comes the shortest equivalent one.", "The vibrations are calculated without spin–orbit coupling, which can shift them with such heavy atoms.", "The remaining notes are on the crystal's structure and ground state.", "The gap in r²SCAN is typically 20 to 30% too narrow, by our tests."], "caution": "The crystal's structure or ground state is in some doubt; see the notes after the results.", "structure": {"cell": {"a": 7.518, "b": 10.638, "c": 7.605}, "sites": [["Y", "4a", 0, 0, 0], ["Y", "8g", 0.2339, 0.2644, 0.25], ["Bi", "4b", 0, 0.5, 0], ["O", "4c", 0, 0.1372, 0.25], ["O", "4c", 0, 0.4169, 0.25], ["O", "4c", 0, 0.8689, 0.25], ["O", "16h", 0.2073, 0.3736, 0.53]], "relaxed_in": "r²SCAN", "starting_structure": "a calculated one from the Alexandria database"}, "values": {"has_imaginary_modes": false, "highest_frequency_cm-1": 720, "optical_frequencies_at_gamma_cm-1": [73, 82, 85, 102, 103, 122, 128, 138, 143, 145, 148, 150, 154, 173, 176, 188, 191, 194, 203, 210, 212, 215, 234, 236, 252, 252, 276, 283, 287, 298, 301, 304, 308, 309, 314, 317, 329, 347, 351, 354, 354, 357, 380, 398, 424, 424, 443, 452, 452, 466, 467, 494, 510, 541, 579, 595, 595, 598, 627, 648, 663, 666, 720], "frequencies_at_zone_boundary_cm-1": {"q = (1, 0, 0) ≡ (0, 1, 0)": [61, 77, 79, 87, 87, 106, 108, 110, 114, 114, 117, 134, 134, 138, 150, 152, 169, 170, 180, 190, 194, 207, 208, 231, 235, 240, 249, 259, 261, 265, 269, 271, 294, 296, 299, 307, 321, 326, 340, 342, 345, 346, 356, 360, 365, 375, 395, 423, 424, 425, 457, 469, 481, 486, 518, 524, 525, 565, 578, 602, 626, 654, 667, 669, 671, 710], "q = (0, 0, 1/2)": [69, 69, 77, 77, 91, 91, 108, 108, 129, 129, 132, 132, 147, 147, 158, 158, 173, 173, 177, 177, 193, 193, 210, 210, 218, 218, 256, 256, 262, 262, 291, 291, 305, 305, 310, 310, 322, 322, 334, 334, 342, 342, 373, 373, 378, 378, 414, 414, 450, 450, 455, 455, 476, 476, 493, 493, 592, 592, 596, 596, 628, 628, 636, 636, 711, 711], "q = (1/2, 1/2, 0)": [70, 73, 77, 81, 82, 100, 103, 117, 117, 122, 128, 131, 132, 138, 144, 144, 166, 181, 197, 200, 203, 209, 214, 220, 223, 241, 249, 257, 262, 266, 276, 284, 286, 293, 294, 297, 314, 321, 332, 339, 343, 348, 360, 362, 365, 392, 403, 417, 418, 440, 454, 478, 480, 482, 518, 537, 547, 548, 589, 615, 620, 634, 668, 669, 669, 714], "q = (1, 0, 1/2) ≡ (0, 1, 1/2)": [78, 78, 105, 105, 107, 107, 107, 107, 109, 109, 120, 120, 144, 144, 152, 152, 166, 166, 185, 185, 204, 204, 216, 216, 237, 237, 248, 248, 255, 255, 274, 274, 293, 293, 315, 315, 324, 324, 334, 334, 341, 341, 365, 365, 371, 371, 403, 403, 423, 423, 468, 468, 482, 482, 504, 504, 570, 570, 603, 603, 619, 619, 651, 651, 706, 706], "q = (1/2, 1/2, 1/2)": [87, 87, 93, 93, 97, 97, 105, 105, 113, 113, 131, 131, 134, 134, 159, 159, 178, 178, 197, 197, 205, 205, 209, 209, 212, 212, 247, 247, 274, 274, 279, 279, 289, 289, 300, 300, 307, 307, 333, 333, 348, 348, 364, 364, 385, 385, 411, 411, 419, 419, 468, 468, 488, 488, 504, 504, 576, 576, 606, 606, 625, 625, 644, 644, 706, 706]}, "dispersion_cm-1": {"(ζ, 0, 0)": {"ζ = 0": [0, 0, 0, 73, 82, 102, 103, 106, 122, 128, 138, 145, 148, 148, 150, 154, 173, 176, 188, 194, 203, 210, 212, 215, 217, 234, 236, 252, 252, 276, 283, 287, 298, 301, 304, 308, 314, 317, 329, 331, 347, 351, 354, 354, 380, 398, 424, 424, 425, 443, 452, 466, 467, 470, 510, 541, 562, 579, 595, 595, 598, 648, 662, 663, 666, 720], "ζ = 1/2*": [62, 75, 81, 89, 97, 98, 102, 105, 113, 119, 126, 128, 128, 132, 148, 158, 174, 179, 200, 202, 207, 208, 215, 217, 226, 232, 246, 253, 259, 262, 281, 283, 290, 292, 297, 310, 316, 319, 324, 333, 340, 347, 352, 365, 365, 402, 407, 409, 425, 435, 454, 471, 475, 487, 517, 535, 546, 569, 580, 600, 622, 650, 664, 669, 671, 715], "ζ = 1": [61, 77, 79, 87, 87, 106, 108, 110, 114, 114, 117, 134, 134, 138, 150, 152, 169, 170, 180, 190, 194, 207, 208, 231, 235, 240, 249, 259, 261, 265, 269, 271, 294, 296, 299, 307, 321, 326, 340, 342, 345, 346, 356, 360, 365, 375, 395, 423, 424, 425, 457, 469, 481, 486, 518, 524, 525, 565, 578, 602, 626, 654, 667, 669, 671, 710]}, "(0, ζ, 0)": {"ζ = 0": [0, 0, 0, 73, 82, 85, 102, 106, 122, 128, 138, 143, 145, 148, 150, 154, 173, 177, 188, 191, 203, 203, 212, 215, 221, 236, 239, 252, 252, 276, 283, 296, 301, 304, 308, 309, 314, 317, 329, 347, 351, 354, 354, 357, 362, 380, 420, 424, 443, 452, 452, 454, 466, 494, 507, 510, 541, 579, 595, 598, 627, 648, 662, 663, 666, 720], "ζ = 1/2*": [50, 54, 76, 82, 92, 99, 102, 106, 116, 123, 128, 131, 133, 136, 143, 160, 167, 173, 174, 179, 208, 209, 212, 219, 228, 237, 256, 257, 258, 269, 270, 278, 295, 308, 309, 310, 311, 327, 334, 345, 349, 349, 355, 355, 368, 380, 405, 423, 430, 439, 451, 466, 473, 499, 507, 519, 545, 550, 591, 610, 617, 659, 660, 665, 669, 715], "ζ = 1": [61, 77, 79, 87, 87, 106, 108, 110, 114, 114, 117, 134, 134, 138, 150, 152, 169, 170, 180, 190, 194, 207, 208, 231, 235, 240, 249, 259, 261, 265, 269, 271, 294, 296, 299, 307, 321, 326, 340, 342, 345, 346, 356, 360, 365, 375, 395, 423, 424, 425, 457, 469, 481, 486, 518, 524, 525, 565, 578, 602, 626, 654, 667, 669, 671, 710]}, "(0, 0, ζ)": {"ζ = 0": [0, 0, 0, 73, 85, 89, 102, 103, 125, 128, 138, 143, 145, 148, 151, 154, 173, 176, 191, 191, 194, 203, 210, 212, 215, 234, 236, 252, 276, 283, 287, 298, 301, 303, 304, 309, 314, 317, 329, 331, 347, 354, 354, 357, 380, 398, 424, 424, 443, 452, 452, 461, 466, 467, 494, 510, 579, 595, 595, 597, 598, 627, 648, 663, 693, 720], "ζ = 1/4*": [39, 40, 70, 76, 86, 98, 100, 105, 110, 131, 135, 142, 146, 148, 158, 161, 166, 179, 183, 185, 200, 201, 205, 205, 214, 230, 242, 253, 270, 276, 290, 295, 298, 307, 308, 309, 318, 319, 331, 332, 346, 350, 357, 364, 378, 396, 413, 420, 450, 451, 451, 459, 469, 476, 487, 505, 584, 595, 595, 596, 607, 629, 645, 651, 701, 717], "ζ = 1/2": [69, 69, 77, 77, 91, 91, 108, 108, 129, 129, 132, 132, 147, 147, 158, 158, 173, 173, 177, 177, 193, 193, 210, 210, 218, 218, 256, 256, 262, 262, 291, 291, 305, 305, 310, 310, 322, 322, 334, 334, 342, 342, 373, 373, 378, 378, 414, 414, 450, 450, 455, 455, 476, 476, 493, 493, 592, 592, 596, 596, 628, 628, 636, 636, 711, 711]}}, "density_of_states": {"bin_width_cm-1": 40, "percent_of_modes": [0, 3, 12, 10, 7, 9, 8, 9, 8, 5, 5, 4, 5, 1, 4, 4, 3, 3]}, "mean_frequency_cm-1": 318, "mean_frequency_by_element_cm-1": {"Y": 174, "Bi": 169, "O": 400}, "debye_temperature_of_the_mean_frequency_K": 609, "widest_gap_cm-1": 0, "zero_point_energy_meV_per_atom": 59.1, "vibrational_free_energy_meV_per_atom": {"50 K": 59, "100 K": 57, "200 K": 47, "298 K": 29, "600 K": -65, "1000 K": -246}, "vibrational_entropy_J_per_K_mol_atoms": {"50 K": 1.4, "100 K": 5.4, "200 K": 14.2, "298 K": 21.5, "600 K": 37.0, "1000 K": 49.2}, "isochoric_heat_capacity_J_per_K_mol_atoms": {"50 K": 3.3, "100 K": 8.9, "200 K": 16.4, "298 K": 20.0, "600 K": 23.5, "1000 K": 24.4}, "isochoric_specific_heat_at_298_K_J_per_g_K": 0.375, "mean_on_site_force_constant_N_per_m": {"Y": 197, "Bi": 525, "O": 175}, "rms_displacement_along_one_axis_at_298_K_Å": {"Y": 0.071, "Bi": 0.054, "O": 0.085}, "rms_displacement_along_one_axis_at_0_K_Å": {"Y": 0.037, "Bi": 0.025, "O": 0.058}, "rms_displacement_by_axis_at_298_K_Å": {"Y": {"a": 0.075, "b": 0.069, "c": 0.069}, "Bi": {"a": 0.056, "b": 0.053, "c": 0.053}, "O": {"a": 0.09, "b": 0.083, "c": 0.08}}}, "ground_state": {"method": "r²SCAN", "program": "dft", "energy_above_hull_meV_per_atom": 11, "magnetic_order": "none"}, "notes_on_the_results": {"notes": ["The optical frequencies at Γ are without the shift of the longitudinal modes, which takes none above the highest.", "The zone's boundary is listed only where a wave doubles the cell. The softest mode there has 54% of its kinetic energy on O and 46% on Y. O moves furthest.", "The spectrum has no gap wider than 6 cm⁻¹.", "The remaining notes are on the crystal's structure and ground state.", "The crystal lies 11 meV per atom above another structure of this formula, one built by analogy with a form of Tb₃SbO₇, in space group P-1."]}, "run_times": {"this_property": ["r²SCAN single point (22 atoms, 64 k-points): 16 s on 4 vCPUs (AMD EPYC).", "r²SCAN single point, 92 runs: from 11 s (22 atoms, 64 k-points) to 59 s (44 atoms, 32 k-points) on 16 vCPUs, summing to 48 min.", "r²SCAN DFPT permittivity and Born charges with their ground state (22 atoms, 48 k-points, further k-points of its own for the field's response): 32 s on 16 vCPUs (AMD EPYC).", "phonopy, phonon spectrum and thermal properties from given force constants (22 atoms): 8 s on 4 vCPUs (Intel Xeon).", "phonopy, phonon density of states from given force constants (22 atoms): 2 s on 4 vCPUs (Intel Xeon).", "phonopy, phonon dispersion from given force constants (22 atoms): 1 s on 4 vCPUs (Intel Xeon).", "Together these used 13 vCPU-hours."]}}